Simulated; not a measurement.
{"property": "core-level binding energies and their shifts (XPS)", "surface": "bare Rh(111)", "species": "What this step leaves on the surface.", "step": "Further dissociation, on bare Rh(111): first ZnEt₂ dissociates at its bond to Et; and in this step the fragment gives Et to the face", "equation": "ZnEt* → Zn* + Et*", "notation": "A star marks what is bound to the surface. Et is ethyl.", "molecules": ["ZnEt₂, diethylzinc (DEZ)"], "structure_from": "r²SCAN+rVV10 in our DFT code relaxed it, after a search with a learned potential. In that functional the step's energy is -0.01 eV, where a negative one is downhill. That doesn't show that the step occurs, and the product may have lower forms.", "series": ["Core levels after a step on several surfaces: first ZnEt₂ dissociates at its bond to Et; and in this step the fragment gives Et to the face, changing the surface", "Core levels after a step on bare Rh(111): ZnEt₂ loses one Et after another, the first as it arrives from the gas, changing the number of ligands already lost"], "slab": "The slab was cut from the bulk crystal, with 4 atomic layers. The lowest 2 are held at the bulk's places. Here its cell has 64 Rh, Zn, 4 C and 10 H in all, on 0.99 nm², which makes 1.01 of the added species per nm².", "definition": "A binding energy is the energy that takes one electron out of that atom's core shell, with the other electrons relaxed and the nuclei held, as in the main line of an X-ray photoelectron spectrum (XPS). It counts from the Fermi level. For a shift from a gas, the clean face's work function is added. A shift is this line less the other, so that a positive one is a higher binding energy. Its initial-state part is the change in the depth of the shell's Kohn–Sham level without a hole, and its final-state part is the rest, which is negative where the hole is better screened. Satellites, multiplets and vibrations are left out.", "method": "Plane-wave PAW DFT in VASP 6.6.1, in r²SCAN, RPBE and PBEsol, all on that one structure, with a cutoff of 450 eV, real-space projectors, Gaussian smearing of 0.15 eV, a Γ-centred 3×3 mesh, and the Coulomb kernel cut off across the vacuum. The PAW files are Rh, Zn, C and H. Each energy is the difference of two self-consistent total energies, with and without the hole (ΔSCF). The hole is spherical and has no spin, and the rest of the core is frozen. The runs have no spin. The electron goes to the Fermi level. Our own classical correction, for a charge and its mirror image with the calculated dipole, takes out the repulsion of the hole's periodic images. Charges are Bader's, from critic2, and count the hole's own. They're only a rough guide to a shift, since a hole makes its atom's basin swell, and the border between two atoms of one element moves easily. So a species' gain of Bader electrons overstates what the hole draws from the slab, most of all where its atom is bonded to the surface. A bond here is a distance within about 0.4 Å of the sum of two covalent radii.", "scale": "The calculation gives only differences, so each functional is made to match one measured line of each element, which no shift depends on: Zn 2p3/2 at 1021.8 eV from the Fermi level in zinc (as given by the X-Ray Data Booklet); C 1s at 290.84 eV in CH4 gas (as given by Wang and Chong, 2025); Rh 3d5/2 at 307.2 eV from the Fermi level in rhodium (as given by the X-Ray Data Booklet).", "known_errors": "Our lab check was on faces of metals, clean and with atoms or small molecules. r²SCAN missed 19 measured shifts of the substrate's own top atoms by 0.07 eV on average, or 20% of their mean size (RPBE by 0.06 eV and PBEsol by 0.06 eV), and by 0.1 at most, and had the right sign in 15 of the 15 of 0.2 eV or more. It missed 34 binding energies by 0.20 eV on average, or 0.05% (RPBE by 0.26 eV and PBEsol by 0.27 eV), and by 0.7 at most. In a change of those from one species or surface to another it missed by 0.29 eV, or 23% of the changes' mean size. That met our own marks. It had no case like this one, with such a species on this sort of substrate, so these values' errors may be larger. The scale of Zn is set in a metallic crystal, and carries over to other materials less well. On such scales r²SCAN's binding energies of gases were off from measurements by -0.1 to +0.1 eV for Sn, -1.2 to -0.3 eV for Ti, -1.1 to -0.3 eV for Cr, +0.3 to +0.4 eV for Fe and +0.2 to +0.9 eV for Co (at most 0.3%), and no other element was tested. A distance between such a line and another element's has that error too, and shifts between like compounds should be surer. On the molecules by which we chose the PAW files, r²SCAN's shifts differed on average from those of all-electron PySCF, whose whole core relaxes, by 0.14 eV for Zn (6%; 3 molecules; 0.29 eV in the final-state part alone) and 0.05 eV for C (1%; 10 molecules; 0.03 eV in the final-state part alone). No all-electron calculation has tested the frozen core of Rh. In tests on Al, Cu or Ru, a line moved by 0.02 eV on average and 0.07 at most with the holes twice as far apart, at the same coverage (6 holes, in PBEsol); by 0.01 eV on average and 0.02 at most with a finer k-mesh (6 holes, in PBEsol); by 0.04 eV on average and 0.14 at most with a cutoff of 600 eV and exact projectors (6 holes, in r²SCAN). At the top of a tall species the holes' distance moved one by 0.11 eV. No thicker slab of a metal was tested. No shift of a surface species from a free molecule was checked against measurements, and such a one also has the error of the face's vacuum level. The lines are for this coverage, and include the field of the species in the other cells. In three PBEsol tests outside metals, a quarter of the coverage moved a line by 0.14 to 0.37 eV, or 14 to 27% of the species' change to the vacuum level. A line also depends on its structure: bonds 0.02 Å shorter moved one molecule's Hf 4f by 0.22 eV.", "substrate": {"about": "Its own lines are of a hole in a supercell of 64 atoms of the bulk crystal, at the slab's calculated lattice. The scales' crystals have lattices of their own, so even a pure metal's line can differ a little from the one that sets its scale.", "binding_energy_eV": {"Rh 3d5/2": {"r²SCAN": 307.22, "RPBE": 307.22, "PBEsol": 307.22}}, "clean_face's_work_function_eV": {"r²SCAN": 5.14, "RPBE": 4.97, "PBEsol": 5.29}, "work_function_with_the_species_in_r²SCAN_eV": 4.31}, "lines": [{"line": "Zn 2p3/2", "atom": "Zn1", "which_is": "Zn, bonded to 3 Rh of the surface", "atoms_like_it_with_itself": 1, "bond_lengths_ang": {"surface Rh": [2.48, 2.5, 2.51]}, "height_over_the_clean_face's_outermost_heavy_atom_ang": 2.0, "binding_energy_eV": {"r²SCAN": 1020.99, "RPBE": 1021.05, "PBEsol": 1021.05}, "shifts": [{"from": "free ZnEt2's Zn bonded to 2 C", "eV": {"r²SCAN": -2.29, "RPBE": -2.26, "PBEsol": -2.03}, "initial-state_part_in_r²SCAN_eV": 0.85, "final-state_part_in_r²SCAN_eV": -3.14}], "in_r²SCAN": {"bader_charge_without_and_with_the_hole_e": [0.29, 0.47], "species'_gain_of_bader_electrons_with_the_hole": 0.81, "correction_for_the_hole's_images_already_included_eV": 0.0}}, {"line": "C 1s", "atom": "C2", "which_is": "C in C2H5, bonded to 2 H and C, and to Rh of the surface", "atoms_like_it_with_itself": 2, "bond_lengths_ang": {"H": [1.1, 1.1], "C": [1.51], "surface Rh": [2.08]}, "height_over_the_clean_face's_outermost_heavy_atom_ang": 2.2, "binding_energy_eV": {"r²SCAN": 283.0, "RPBE": 283.08, "PBEsol": 283.12}, "shifts": [{"from": "free ZnEt2's C bonded to 2 H, C and Zn", "eV": {"r²SCAN": -1.32, "RPBE": -1.39, "PBEsol": -1.21}, "initial-state_part_in_r²SCAN_eV": 1.55, "final-state_part_in_r²SCAN_eV": -2.87}], "in_r²SCAN": {"bader_charge_without_and_with_the_hole_e": [-0.12, -1.06], "species'_gain_of_bader_electrons_with_the_hole": 0.81, "correction_for_the_hole's_images_already_included_eV": -0.01}}, {"line": "C 1s", "atom": "C3", "which_is": "C in C2H5, bonded to 3 H and C", "atoms_like_it_with_itself": 2, "bond_lengths_ang": {"H": [1.1, 1.1, 1.1], "C": [1.51]}, "height_over_the_clean_face's_outermost_heavy_atom_ang": 2.8, "binding_energy_eV": {"r²SCAN": 283.87, "RPBE": 283.89, "PBEsol": 283.81}, "shifts": [{"from": "free ZnEt2's C bonded to 3 H and C", "eV": {"r²SCAN": -1.36, "RPBE": -1.47, "PBEsol": -1.31}, "initial-state_part_in_r²SCAN_eV": 1.13, "final-state_part_in_r²SCAN_eV": -2.49}], "in_r²SCAN": {"bader_charge_without_and_with_the_hole_e": [-0.05, -1.12], "species'_gain_of_bader_electrons_with_the_hole": 0.6, "correction_for_the_hole's_images_already_included_eV": -0.04}}, {"line": "Rh 3d5/2", "atom": "Rh4", "which_is": "surface Rh bonded to 9 Rh, and to C of the species", "atoms_like_it_with_itself": 2, "bond_lengths_ang": {"Rh": "2.67 to 2.76", "species C": [2.08]}, "height_over_the_clean_face's_outermost_heavy_atom_ang": 0.2, "binding_energy_eV": {"r²SCAN": 307.1, "RPBE": 307.07, "PBEsol": 307.05}, "shifts": [{"from": "the substrate's own line", "eV": {"r²SCAN": -0.12, "RPBE": -0.15, "PBEsol": -0.17}, "initial-state_part_in_r²SCAN_eV": -0.38, "final-state_part_in_r²SCAN_eV": 0.26}], "in_r²SCAN": {"bader_charge_without_and_with_the_hole_e": [0.07, -0.08], "correction_for_the_hole's_images_already_included_eV": 0.0}}, {"line": "Rh 3d5/2", "atom": "Rh5", "which_is": "surface Rh bonded to 9 Rh, and to Zn of the species", "atoms_like_it_with_itself": 3, "bond_lengths_ang": {"Rh": "2.64 to 2.75", "species Zn": [2.5]}, "height_over_the_clean_face's_outermost_heavy_atom_ang": 0.0, "binding_energy_eV": {"r²SCAN": 306.77, "RPBE": 306.76, "PBEsol": 306.76}, "shifts": [{"from": "the substrate's own line", "eV": {"r²SCAN": -0.45, "RPBE": -0.46, "PBEsol": -0.46}, "initial-state_part_in_r²SCAN_eV": -0.54, "final-state_part_in_r²SCAN_eV": 0.09}], "in_r²SCAN": {"bader_charge_without_and_with_the_hole_e": [-0.13, -0.23], "correction_for_the_hole's_images_already_included_eV": 0.0}}], "agreement_of_the_functionals": {"shifts_whose_sign_they_agree_on": 5, "shifts_whose_sign_they_disagree_on": 0, "their_mean_span": "0.13 eV, or 12% of the shifts' mean size"}, "clean_face's_top_atoms'_binding_energies_in_r²SCAN_eV": ["Rh bonded to 9 Rh, 0.0 Å deep: 306.79", "Rh bonded to 12 Rh, 2.2 Å deep: 307.41"], "structure": {"about": "In Å, with z along the outward normal. The atoms with lines are numbered, and the rest of the species and the slab's nearest atoms follow.", "cell_ang": [[10.714, 0.0, 0.0], [-5.357, 9.279, 0.0], [0.0, 0.0, 21.0]], "atoms": ["Zn1 0.00 0.00 0.00", "C2 1.19 -8.47 0.27", "C3 -2.64 -3.16 0.88", "Rh4 1.28 -8.51 -1.80", "Rh5 -0.04 -1.59 -1.93", "C 0.14 -7.54 0.84", "H 0.25 -6.51 0.46", "H -0.88 -7.87 0.61", "H 0.22 -7.48 1.94", "H 2.20 -8.17 0.58", "H 1.02 -9.50 0.58", "C -1.54 -4.00 0.27", "H -2.54 -2.09 0.63", "H -3.64 -3.48 0.54", "H -2.64 -3.24 1.97", "H -0.55 -3.68 0.62", "H -1.67 -5.06 0.51", "Rh -1.40 -3.88 -1.80", "Rh -0.03 -6.19 -1.95", "Rh 1.34 0.79 -1.93", "Rh -1.40 0.78 -1.93", "Rh -4.07 -3.88 -1.95", "Rh -0.05 -3.10 -4.09", "Rh -2.72 -1.55 -1.95", "Rh 1.31 -3.88 -1.95", "Rh 1.29 -0.78 -4.10", "Rh -1.38 -8.52 -1.96", "Rh -1.38 -0.78 -4.10", "Rh -0.05 -10.83 -1.96", "Rh 2.64 -1.56 -1.94", "Rh 2.64 -6.18 -1.95", "Rh -0.03 -7.74 -4.10", "Rh 1.31 -10.05 -4.09", "Rh 2.63 -7.75 -4.09", "Rh 2.63 3.09 -1.96"]}, "run_times": ["the ground state of a slab in VASP, in PBEsol and then RPBE and then r²SCAN (79 atoms): 2,037 s on 16 vCPUs (Intel Xeon).", "a core hole of a slab in VASP, in PBEsol and then RPBE and then r²SCAN, 5 runs (79 atoms): 1,712 to 2,238 s each on 16 vCPUs (AMD EPYC, Intel Xeon)."]}